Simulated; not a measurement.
{"series": "Substitutes for Si, and its vacancy, at the basal 90° Shockley partial (C core; double period) in 4H-SiC", "what_changes": "the defect", "about": "These values are gathered from the members' own records, and the series may have further members that aren't given here. A pair of members is compared in the methods that have both. The methods disagree on it if two put it in opposite orders, each by more than any stated margin, and it's otherwise too close to tell if one is within that margin. Signs are counted likewise. A percentage is null where the mean size is within the margin. Agreement between methods doesn't show that they're right.", "quantities": [{"quantity": "the binding energy at the best place found, with the Fermi level at mid-gap unless a note says otherwise, in eV (positive for attraction)", "methods_and_checks": ["Plane-wave PAW DFT, on periodic arrays of dislocations 1 to 4 nm apart. r²SCAN relaxed the structures, and the other methods are single points. This kind of calculation missed its small check against measurements. In Si, r²SCAN binds neutral O 44% and neutral B 90% more strongly than measured, and neutral Au 53% more weakly, though measurements average over sites. A weaker check of sites, mostly against images of nitride alloys, passed with 9 of 10: in eight cases in GaN, AlN and diamond (four from one experiment) r²SCAN puts the solute on the observed side of the core, as its size alone would, and in GaN it picks the dislocation that gathers more Al, but not the one that gathers more Mg. Binding energies in other hosts, and the charge levels, are unchecked."], "members": [{"member": "vacancy", "note": "Its charge is 0 at the core and +1 in the perfect crystal.", "r²SCAN": 2.79, "HSE06": 2.49, "dielectric-dependent r²SCAN hybrid": 2.66}, {"member": "Be", "note": "Its charge is −1 at the core and −2 in the perfect crystal.", "r²SCAN": 0.51, "HSE06": 0.63, "dielectric-dependent r²SCAN hybrid": 0.65}, {"member": "B", "note": "Its charge is −1 at the core and −1 in the perfect crystal.", "r²SCAN": 0.46, "HSE06": 0.45, "dielectric-dependent r²SCAN hybrid": 0.47}, {"member": "C", "r²SCAN": 1.01, "HSE06": 1.03, "dielectric-dependent r²SCAN hybrid": 1.04}, {"member": "N", "note": "Its charge is +1 at the core and +1 in the perfect crystal. The guest has left its site and is bonded to Si, as when it changes places with a neighbour, both at the core and in the perfect crystal.", "r²SCAN": 2.1, "HSE06": 2.15, "dielectric-dependent r²SCAN hybrid": 2.2}, {"member": "Mg", "note": "Its charge is −1 at the core and −2 in the perfect crystal.", "r²SCAN": 0.92, "HSE06": 1.03, "dielectric-dependent r²SCAN hybrid": 0.99}, {"member": "Al", "note": "Its charge is −1 at the core and −1 in the perfect crystal.", "r²SCAN": 0.49, "HSE06": 0.49, "dielectric-dependent r²SCAN hybrid": 0.51}, {"member": "P", "note": "Its charge is +1 at the core and +1 in the perfect crystal.", "r²SCAN": 0.34, "HSE06": 0.36, "dielectric-dependent r²SCAN hybrid": 0.35}, {"member": "Sc", "note": "Its charge is −1 at the core and −1 in the perfect crystal.", "r²SCAN": 1.21, "HSE06": 1.21, "dielectric-dependent r²SCAN hybrid": 1.25}, {"member": "Ti", "r²SCAN": 0.74, "HSE06": 0.75, "dielectric-dependent r²SCAN hybrid": 0.75}, {"member": "V", "r²SCAN": 0.91, "HSE06": 0.88, "dielectric-dependent r²SCAN hybrid": 0.9}, {"member": "Cr", "r²SCAN": 0.7, "HSE06": 0.7, "dielectric-dependent r²SCAN hybrid": 0.7}, {"member": "Fe", "note": "Its charge is 0 at the core and −1 in the perfect crystal.", "r²SCAN": 0.85, "HSE06": 0.7, "dielectric-dependent r²SCAN hybrid": 0.65}, {"member": "Ni", "note": "Its charge is −1 at the core and −1 in the perfect crystal.", "r²SCAN": 1.16, "HSE06": 1.16, "dielectric-dependent r²SCAN hybrid": 1.09}, {"member": "Cu", "note": "Its charge is −1 at the core and −1 in the perfect crystal.", "r²SCAN": 1.62, "HSE06": 1.66, "dielectric-dependent r²SCAN hybrid": 1.59}, {"member": "Ga", "note": "Its charge is −1 at the core and −1 in the perfect crystal.", "r²SCAN": 0.5, "HSE06": 0.51, "dielectric-dependent r²SCAN hybrid": 0.52}, {"member": "Ge", "r²SCAN": 0.27, "HSE06": 0.28, "dielectric-dependent r²SCAN hybrid": 0.28}, {"member": "As", "note": "Its charge is +1 at the core and +1 in the perfect crystal.", "r²SCAN": 0.29, "HSE06": 0.28, "dielectric-dependent r²SCAN hybrid": 0.28}, {"member": "Nb", "note": "Its charge is −1 at the core and +1 in the perfect crystal. Its record lists doubts.", "r²SCAN": 1.52, "HSE06": 1.14, "dielectric-dependent r²SCAN hybrid": 1.41}, {"member": "Mo", "note": "Its record lists doubts.", "r²SCAN": 1.73, "HSE06": 1.43, "dielectric-dependent r²SCAN hybrid": 1.49}, {"member": "In", "note": "Its charge is −1 at the core and −1 in the perfect crystal.", "r²SCAN": 1.17, "HSE06": 1.14, "dielectric-dependent r²SCAN hybrid": 1.2}, {"member": "Sn", "r²SCAN": 0.98, "HSE06": 0.96, "dielectric-dependent r²SCAN hybrid": 1.0}, {"member": "Ta", "note": "Its charge is 0 at the core and +1 in the perfect crystal.", "r²SCAN": 1.28, "HSE06": 0.98, "dielectric-dependent r²SCAN hybrid": 1.21}, {"member": "W", "note": "Its charge is 0 at the core and +1 in the perfect crystal.", "r²SCAN": 2.28, "HSE06": 1.98, "dielectric-dependent r²SCAN hybrid": 2.16}], "agreement": {"margin": 0.03, "all methods": {"on_each_member's_sign": {"agree": 24, "disagree": 0}, "on_each_pair's_order": {"agree": 252, "disagree": 11, "too_close_to_tell": 13}}, "HSE06 against r²SCAN": {"on_each_member's_sign": {"agree": 24, "disagree": 0}, "on_each_pair's_order": {"agree": 253, "disagree": 10, "too_close_to_tell": 13}, "mean_difference": -0.06, "mean_absolute_difference_as_percent_of_the_mean_size": 8.6, "mean_absolute_difference_in_changes_between_members_as_percent_of_their_mean_size": 20.0}, "dielectric-dependent r²SCAN hybrid against r²SCAN": {"on_each_member's_sign": {"agree": 24, "disagree": 0}, "on_each_pair's_order": {"agree": 260, "disagree": 5, "too_close_to_tell": 11}, "mean_difference": -0.02, "mean_absolute_difference_as_percent_of_the_mean_size": 5.8, "mean_absolute_difference_in_changes_between_members_as_percent_of_their_mean_size": 13.2}}}]}